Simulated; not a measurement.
{"film": "organosilicate glass (SiCOH) with CH₂ as a quarter of its bridges", "gas": "Ar", "method": "Plane-wave PAW DFT in VASP 6.6.1, at Γ, in fixed periodic cells with one neutral molecule or atom of the gas. The learned potential PET-MAD-S 1.6, with D3, proposed the sites and paths, and chose the optimiser's steps. Any structure here was then relaxed on r²SCAN+rVV10's own forces, with a cutoff of 400 eV and VASP's standard PAW datasets for most non-metals. Those settings also gave the vibrations, and leave multiple bonds such as N₂'s about 1% too long. Energies are single points at those structures, with more accurate datasets and a cutoff of 600 eV, in r²SCAN+rVV10, rev-vdW-DF2, PBE0-D3(BJ) and r²SCAN. The last lacks long-range dispersion, and any of them may prefer another site or path than the first's. Spin is assumed to be absent. Energies have no zero-point or thermal term, unless they say so.", "cells": "The film is modelled by 5 periodic cells, with no surface, which were chosen from 12 for a low energy and a wide gap. Each was built from chosen groups, with no dangling bond, by Wooten, Winer and Weaire's bond switching on our own rough springs, at a chosen 1.75 g/cm³, so its chemistry is assumed, and a deposited film has more defects. The learned potential PET-MAD-S 1.6 then relaxed each, with or without a brief anneal, and kept whichever of 50 or more local disturbances lowered it, and r²SCAN+rVV10 relaxed it to zero stress. This case tried 5 of them, with their atoms relaxed again in VASP.", "check_against_measurements": "This case has no verdict of its own. r²SCAN+rVV10's medians, with zero-point energy, were compared with measurements by marks that were set beforehand. Plain, melt-quenched amorphous SiO₂ passes, against silica glass. For He, Ne, H₂, O₂, Ar and N₂ the barriers to diffusion are off by 0.11 eV (14%) on average, and the permeabilities, at 200 to 1,000 °C, by a factor of 5. With Kr too, the permeabilities' activation energies are off by 0.16 eV (19%). Ar's barriers are too high, and O₂'s and N₂'s too low. SiO₂ of ordinary density that was built by bond switching is too open: its permeabilities are about 30 times too high, and their activation energies just miss their mark of 25%. A looser set of four barriers to diffusion, whose real films may differ from these cells, is off by 44%, and misses its mark of 35%. He's in amorphous ZrSiO₄ is within 1%, and water's is too low by under 10% in SiO₂ and by about a quarter in porous SiCOH, but H₂'s in hydrogenated carbon is six times too high. Against membranes that probably have pores or defects, with no mark, the activation energies of He and H₂ in SiC:H are six to eight times too high, and in the most methylated SiCOH, He's is about 20% too high and CO₂'s a third of the measured one. So a deposited film may pass a gas far more easily than these cells do.", "known_errors": "These are of the barrier to permeation in r²SCAN+rVV10, with percentages of the values' mean size. A case's cells scatter by 0.42 eV (37%) on average, as a standard deviation, so a median of five is itself rough. In cells of 22 films, nearly all of light elements, eight k-points or single points in a second code (our DFT code) each moved it by under 0.01 eV (under 1%) on average. Relaxing at the final settings moved it by 0.02 eV (1%), mostly through one cell that fell by a fifth. In the learned potential, eight copies of the cell with one molecule lowered it by 0.04 eV (3%) on average, and by up to 0.12 eV, in the 20 that converged. A harder search from another seed gave the same value, to 0.03 eV, in 24 of 28 cells, a lower one in two, a higher one in one, and no path in one. ", "film_alone": {"atoms_in_a_cell": {"Si": 32, "C": 16, "O": 48, "H": 32}, "density_g_per_cm3": 1.84, "median_gap_at_Γ_eV": {"r²SCAN+rVV10": 5.43, "rev-vdW-DF2": 4.61, "PBE0-D3(BJ)": 7.08, "r²SCAN": 5.59}}, "definitions": "A cell's path is the lowest that was found on which the gas can go on without end, in any one direction, through the periodic film. A window is a narrow place between two voids, and a top is a maximum of the energy along a path. The barrier to permeation is the highest top's energy minus the free gas's, and is negative where the whole path lies below that. The barrier to diffusion is that top's energy minus the cell's lowest site's, for a gas that has come to equilibrium among the sites. The gas has to stay whole, with no new covalent bond, though it may bind to a metal's ion, and H₂O, NH₃, HF and H₂ to any cation. Nothing here includes pinholes, cracks, grain boundaries, pores wider than a cell or transport after a reaction, any of which can carry far more in a real film. The potential searched the windows, dropping any hop in which the gas reacts, and it alone shows that a path joins up. DFT converged those of its tops that could be the highest, and their rivals, and then relaxed to both sides of the highest. A ring is a loop of the film's bonds at that top. The gas is followed in straight lines from the top to the minima on both sides, and may cross the smallest ring well before or after the top, which counts only if that ring is still whole. A larger ring is also named if one was found around the gas at the top. A top's lowest vibration is taken for the one along the path, and is left out. The gas's vibrations are harmonic, with the film held. One whose force constant is negative or under 0.05 eV/Å² is listed as soft, and is raised to that wherever it's used. The film's strain energy is that of its atoms as they stand, with the gas taken away, minus the relaxed film's. Two of the film's atoms count as bonded up to 0.33 Å beyond their covalent radii's sum, but not a metal to a metal, Si or Ge, nor two cations that only share an edge. A bond is listed as broken or made only if their distance also changes by more than 0.5 Å.", "cells_with_a_value": 5, "median_barrier_to_permeation_eV": {"r²SCAN+rVV10": 0.62, "rev-vdW-DF2": 0.81, "PBE0-D3(BJ)": 0.69, "r²SCAN": 0.85}, "methods_with_dispersion_agree_on_that": {"on_the_sign": true, "spread_eV": 0.19, "as_a_percent_of_r²SCAN+rVV10's": 31}, "median_barrier_to_diffusion_eV": {"r²SCAN+rVV10": 0.86, "rev-vdW-DF2": 1.02, "PBE0-D3(BJ)": 0.9, "r²SCAN": 0.9}, "r²SCAN+rVV10's_medians_with_the_gas's_zero-point_energy_eV": {"permeation": 0.64, "diffusion": 0.87}, "rough_permeability": {"about": "By transition-state theory at each cell's highest top alone: (kT/h) × (q_top/q_gas) × exp(−E/kT) × L²/(3V) ÷ RT. E is the barrier to permeation with no zero-point energy, L the path's repeat and V the cell's volume. q_top is the partition function of the gas's vibrations there, less the lowest, and q_gas the free ideal gas's in a unit volume, both from the bottoms of their wells. Every method takes r²SCAN+rVV10's vibrations. For a dilute gas, the flux through a film is this times the difference in pressure, divided by the thickness. It leaves out other paths and tops, tunnelling, the film's own motion and any change in the film on heating. It's therefore uncertain by a power of ten at best, and by many where the barrier is high, the film is cold or the cells differ. At 25 °C the median cell's lowest site would be half full at about 1e5 Pa, above which the gas isn't dilute and this may not hold.", "median_log10_of_mol_per_m_s_Pa": {"25 °C": {"r²SCAN+rVV10": -24.5, "rev-vdW-DF2": -27.6, "PBE0-D3(BJ)": -25.6, "r²SCAN": -28.4}, "200 °C": {"r²SCAN+rVV10": -20.5, "rev-vdW-DF2": -22.4, "PBE0-D3(BJ)": -21.2, "r²SCAN": -22.9}, "400 °C": {"r²SCAN+rVV10": -18.4, "rev-vdW-DF2": -19.8, "PBE0-D3(BJ)": -18.9, "r²SCAN": -20.1}}, "r²SCAN+rVV10's_in_each_cell": {"25 °C": [-32.8, -24.5, -19.4, -23.8, -33.4], "200 °C": [-25.8, -20.5, -17.3, -20.2, -26.3], "400 °C": [-22.3, -18.4, -16.3, -18.4, -22.7]}}, "by_cell": {"cell 1": {"search": "The potential tried 73 windows and relaxed 20 hops among 15 sites, in 11,941 force calls. The path repeats after 12.0 Å. DFT was run at 1 of its 6 tops, and at 3 of rival paths.", "highest_top": {"energy_above_the_free_gas_eV": {"r²SCAN+rVV10": 1.09, "rev-vdW-DF2": 1.21, "PBE0-D3(BJ)": 1.08, "r²SCAN": 1.29}, "r²SCAN+rVV10": {"it_is": "a converged saddle", "zero-point_energy_above_the_free_gas's_eV": 0.02, "gas's_wavenumbers_per_cm": [120, 230], "nearest_contacts_Å": "Ar···H 2.31, Ar···H 2.34, Ar···H 2.51, Ar···H 2.53, Ar···O 2.77, Ar···C 2.85", "gas's_Bader_charge": -0.01, "from_its_centre_to_the_untouched_film's_nearest_atom_Å": 1.68, "film's_largest_move_Å": "H 1.02", "film's_strain_energy_eV": 0.6, "film's_bonds_changed": "none", "film's_atoms_within_4_Å_of_that_centre": "H -1.94 -1.22 0.23; H 2.29 -0.38 0.27; H 0.50 -1.57 1.89; H -2.04 0.01 1.50; O 1.16 2.24 -1.14; C -2.41 -0.98 1.18; O 0.80 0.27 -2.81; C 3.06 0.02 -0.40; Si 0.39 1.81 -2.51; O -1.20 1.98 -2.32; H 1.15 2.13 2.23; H -1.67 -0.38 -2.84; Si 2.72 1.77 -0.89; C 0.04 -2.44 2.37; H -0.11 3.48 0.82; Si -1.83 -2.29 2.31; H 3.94 0.12 0.25"}}, "barrier_to_diffusion_eV": {"r²SCAN+rVV10": 1.36, "rev-vdW-DF2": 1.47, "PBE0-D3(BJ)": 1.32, "r²SCAN": 1.38}, "the_step_across_that_top_in_r²SCAN+rVV10": {"gas's_move_Å": 6.8, "film's_largest_move_Å": 0.3, "smallest_ring_found_that_the_gas_passes_through": "Si₉C₃O₆", "larger_ring_found_around_the_gas_at_the_top": "Si₁₀C₃O₇", "top_above_the_minima_on_its_two_sides,_at_the_relaxations'_settings_eV": [1.37, 0.89]}}, "cell 2": {"search": "The potential tried 71 windows and relaxed 12 hops among 18 sites, in 9,212 force calls. The path repeats after 16.3 Å. DFT was run at 1 of its 4 tops, and at 0 of rival paths.", "highest_top": {"energy_above_the_free_gas_eV": {"r²SCAN+rVV10": 0.62, "rev-vdW-DF2": 0.81, "PBE0-D3(BJ)": 0.69, "r²SCAN": 0.85}, "r²SCAN+rVV10": {"it_is": "a converged saddle", "zero-point_energy_above_the_free_gas's_eV": 0.02, "gas's_wavenumbers_per_cm": [100, 200], "nearest_contacts_Å": "Ar···H 2.66, Ar···H 2.73, Ar···O 2.78, Ar···O 2.84, Ar···O 2.86, Ar···C 3.06", "gas's_Bader_charge": 0.0, "from_its_centre_to_the_untouched_film's_nearest_atom_Å": 1.72, "film's_largest_move_Å": "H 1.18", "film's_strain_energy_eV": 0.46, "film's_bonds_changed": "none", "film's_atoms_within_4_Å_of_that_centre": "H 1.65 2.08 0.25; H 2.26 -1.53 0.01; O -1.28 0.73 -2.36; O 1.12 0.61 2.54; O -2.74 -0.60 -0.56; C 2.82 -0.92 0.73; Si 1.85 -0.83 2.30; O -1.46 -2.85 0.16; O 0.74 -2.02 2.38; C 2.55 2.10 -0.36; Si -2.52 -0.30 -2.15; O 1.15 1.62 -2.81; Si -2.92 -2.06 0.16; Si 3.61 0.56 -0.12; H -1.13 -2.13 -2.78; Si -0.25 1.24 -3.49; H -2.74 -1.11 2.38; H -2.76 2.37 1.64"}}, "barrier_to_diffusion_eV": {"r²SCAN+rVV10": 0.86, "rev-vdW-DF2": 1.02, "PBE0-D3(BJ)": 0.9, "r²SCAN": 0.9}, "the_step_across_that_top_in_r²SCAN+rVV10": {"gas's_move_Å": 7.6, "film's_largest_move_Å": 0.1, "smallest_ring_found_that_the_gas_passes_through": "Si₈C₂O₆", "top_above_the_minima_on_its_two_sides,_at_the_relaxations'_settings_eV": [0.74, 0.87]}}, "cell 3": {"search": "The potential tried 71 windows and relaxed 16 hops among 15 sites, in 9,720 force calls. The path repeats after 12.0 Å. DFT was run at 1 of its 3 tops, and at 0 of rival paths.", "highest_top": {"energy_above_the_free_gas_eV": {"r²SCAN+rVV10": 0.31, "rev-vdW-DF2": 0.37, "PBE0-D3(BJ)": 0.36, "r²SCAN": 0.51}, "r²SCAN+rVV10": {"it_is": "a converged saddle", "zero-point_energy_above_the_free_gas's_eV": 0.02, "gas's_wavenumbers_per_cm": [90, 180], "nearest_contacts_Å": "Ar···H 2.33, Ar···H 2.63, Ar···O 2.88, Ar···O 2.93, Ar···C 3.10, Ar···H 3.36", "gas's_Bader_charge": -0.01, "from_its_centre_to_the_untouched_film's_nearest_atom_Å": 1.65, "film's_largest_move_Å": "H 0.87", "film's_strain_energy_eV": 0.23, "film's_bonds_changed": "none", "film's_atoms_within_4_Å_of_that_centre": "H 2.05 0.29 1.06; H -0.65 -2.42 0.81; O -2.30 1.51 -0.87; O -2.46 -1.19 -1.07; C 3.02 0.34 0.58; H -3.05 -0.90 1.11; Si -2.93 0.25 -1.68; H 2.10 -2.44 -1.06; O -0.37 3.29 -1.05; C -1.10 -3.28 0.31; O 2.14 2.64 -0.94; Si 3.11 1.33 -1.00; O 2.69 0.36 -2.27; Si -1.94 -2.73 -1.25; Si -1.95 3.09 -0.85; H -0.25 -3.92 0.00; O -0.98 -2.80 -2.56; H 3.67 0.86 1.30"}}, "barrier_to_diffusion_eV": {"r²SCAN+rVV10": 0.53, "rev-vdW-DF2": 0.6, "PBE0-D3(BJ)": 0.59, "r²SCAN": 0.59}, "the_step_across_that_top_in_r²SCAN+rVV10": {"gas's_move_Å": 5.6, "film's_largest_move_Å": 0.3, "smallest_ring_found_that_the_gas_passes_through": "Si₈O₈", "top_above_the_minima_on_its_two_sides,_at_the_relaxations'_settings_eV": [0.55, 0.27]}}, "cell 4": {"search": "The potential tried 72 windows and relaxed 16 hops among 16 sites, in 10,959 force calls. The path repeats after 11.8 Å. DFT was run at 1 of its 2 tops, and at 1 of rival paths.", "highest_top": {"energy_above_the_free_gas_eV": {"r²SCAN+rVV10": 0.56, "rev-vdW-DF2": 0.66, "PBE0-D3(BJ)": 0.61, "r²SCAN": 0.77}, "r²SCAN+rVV10": {"it_is": "a converged saddle", "zero-point_energy_above_the_free_gas's_eV": 0.02, "gas's_wavenumbers_per_cm": [130, 200], "nearest_contacts_Å": "Ar···H 2.32, Ar···H 2.60, Ar···H 2.79, Ar···O 2.91, Ar···C 2.96, Ar···C 2.98", "gas's_Bader_charge": -0.01, "from_its_centre_to_the_untouched_film's_nearest_atom_Å": 1.76, "film's_largest_move_Å": "H 0.85", "film's_strain_energy_eV": 0.31, "film's_bonds_changed": "none", "film's_atoms_within_4_Å_of_that_centre": "H -1.55 -1.66 0.48; H 0.69 2.40 0.70; H -0.15 -2.69 0.73; O -1.46 0.51 -2.47; C -1.17 -2.49 1.08; C 1.72 2.41 0.35; O 2.24 0.60 -1.90; O 2.44 -0.14 1.74; Si 1.82 2.12 -1.47; O -1.82 2.50 -0.79; Si -1.15 2.08 -2.21; O 0.35 -1.11 3.04; O 0.40 2.42 -2.19; Si 2.91 1.39 1.34; Si -1.08 -1.82 2.80; Si 1.95 -0.89 3.10; O -2.90 -1.63 -1.84; Si -2.97 -0.12 -2.40; O -2.25 -0.71 3.04; O 0.96 -1.02 -3.62"}}, "barrier_to_diffusion_eV": {"r²SCAN+rVV10": 0.77, "rev-vdW-DF2": 0.86, "PBE0-D3(BJ)": 0.8, "r²SCAN": 0.81}, "the_step_across_that_top_in_r²SCAN+rVV10": {"gas's_move_Å": 8.7, "film's_largest_move_Å": 0.4, "smallest_ring_found_that_the_gas_passes_through": "Si₈C₃O₅", "top_above_the_minima_on_its_two_sides,_at_the_relaxations'_settings_eV": [0.75, 0.76]}}, "cell 5": {"search": "The potential tried 71 windows and relaxed 8 hops among 16 sites, in 8,417 force calls. The path repeats after 12.0 Å. DFT was run at 1 of its 3 tops, and at 0 of rival paths.", "highest_top": {"energy_above_the_free_gas_eV": {"r²SCAN+rVV10": 1.12, "rev-vdW-DF2": 1.18, "PBE0-D3(BJ)": 1.19, "r²SCAN": 1.33}, "r²SCAN+rVV10": {"it_is": "a converged saddle", "zero-point_energy_above_the_free_gas's_eV": 0.02, "gas's_wavenumbers_per_cm": [170, 220], "nearest_contacts_Å": "Ar···H 2.37, Ar···H 2.40, Ar···H 2.66, Ar···H 2.72, Ar···O 2.73, Ar···H 2.81", "gas's_Bader_charge": -0.02, "from_its_centre_to_the_untouched_film's_nearest_atom_Å": 0.89, "film's_largest_move_Å": "H 1.88", "film's_strain_energy_eV": 0.59, "film's_bonds_changed": "none", "film's_atoms_within_4_Å_of_that_centre": "H 0.24 -0.03 2.36; H 2.23 -0.61 0.63; H -0.37 -1.03 -2.42; H -0.06 -2.71 0.18; O -2.52 0.78 -0.70; H -1.50 0.25 2.36; H 2.29 1.00 1.32; C -0.52 -0.03 -2.84; C -0.70 -0.37 2.79; O 2.29 0.34 -1.93; C 2.91 0.23 0.85; Si 1.02 1.02 -2.70; O 0.69 2.41 -1.91; Si -2.19 0.56 -2.30; C -0.80 -3.17 0.86; Si -0.91 -2.21 2.50; Si 3.47 0.73 -0.85; O -2.60 -2.64 -1.21; H -0.68 -0.18 -3.92"}}, "barrier_to_diffusion_eV": {"r²SCAN+rVV10": 1.35, "rev-vdW-DF2": 1.41, "PBE0-D3(BJ)": 1.42, "r²SCAN": 1.41}, "the_step_across_that_top_in_r²SCAN+rVV10": {"gas's_move_Å": 7.9, "film's_largest_move_Å": 0.1, "smallest_ring_found_that_the_gas_passes_through": "Si₉C₃O₆", "larger_ring_found_around_the_gas_at_the_top": "Si₁₁C₃O₈", "top_above_the_minima_on_its_two_sides,_at_the_relaxations'_settings_eV": [1.36, 1.38]}}}, "run_times": ["r²SCAN+rVV10 relaxation and vibrations of the free gas, in VASP (1 atoms): 98 s on 16 vCPUs (Intel Xeon).", "single points in r²SCAN+rVV10, then rev-vdW-DF2, then r²SCAN, then PBE0-D3(BJ), in VASP, 16 runs (1 to 129 atoms): 177 to 2,311 s each on 16 vCPUs (AMD EPYC, Intel Xeon).", "r²SCAN+rVV10 relaxation of the film alone, in VASP, 10 runs (128 atoms): 177 to 952 s each on 16 vCPUs (AMD EPYC, Intel Xeon).", "the search for sites and paths with the learned potential PET-MAD-S 1.6, 5 runs (129 atoms): 1,750 to 2,454 s each on 16 vCPUs (AMD EPYC).", "r²SCAN+rVV10 relaxation of the gas at a site, in VASP, 20 runs (129 atoms): 155 to 620 s each on 16 vCPUs (AMD EPYC, Intel Xeon).", "r²SCAN+rVV10 search for the saddle at a top, in VASP, 9 runs (129 atoms): 394 to 839 s each on 16 vCPUs (AMD EPYC, Intel Xeon).", "r²SCAN+rVV10 relaxations from both sides of the highest top, in VASP, 5 runs (129 atoms): 1,297 to 3,153 s each on 16 vCPUs (AMD EPYC, Intel Xeon).", "single points in r²SCAN+rVV10, in VASP, 10 runs (128 atoms): 251 to 410 s each on 16 vCPUs (AMD EPYC).", "r²SCAN+rVV10 vibrations of the gas in the held film, in VASP, 10 runs (129 atoms): 376 to 974 s each on 16 vCPUs (AMD EPYC, Intel Xeon)."]}